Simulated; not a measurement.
{"formula": "RbNaBeCl4", "space_group": "P2_1/m", "property": "electric field gradients and quadrupole couplings", "method": {"name": "r²SCAN+rVV10", "program": "dft", "known_error": "In our tests on 74 crystals, 83 quadrupole couplings of various elements lay typically 10% from the measured ones, and within 25% four times in five, though small ones can be far off."}, "notes": ["The gradients are for atoms at rest. Vzz is the tensor's principal value of largest size. A coupling is the size of eQVzz/h, for the isotope's tabulated quadrupole moment Q (Stone, IAEA, INDC(NDS)-0833, 2021). A site's number counts its element's sites in the structure's order.", "The remaining notes are on the crystal's structure and ground state.", "The gap of a halide in r²SCAN+rVV10 is typically 25 to 35% too narrow, by our tests."], "caution": "Some of these results are doubtful; see the notes after them.", "values": {"sites": {"Rb": {"Vzz_1e21_V_per_m2": -2.49, "asymmetry": 0.99, "isotope": "87Rb", "quadrupole_coupling_size_MHz": 8.05, "highest_NQR_line_MHz": 4.63}, "Na": {"Vzz_1e21_V_per_m2": -0.44, "asymmetry": 0.73, "isotope": "23Na", "quadrupole_coupling_size_MHz": 1.11, "highest_NQR_line_MHz": 0.602}, "Be": {"Vzz_1e21_V_per_m2": -0.052, "asymmetry": 0.27, "isotope": "9Be", "quadrupole_coupling_size_MHz": 0.066, "highest_NQR_line_MHz": 0.034}, "Cl1": {"Vzz_1e21_V_per_m2": 8.17, "asymmetry": 0.05, "Vzz_axis": "towards a neighbouring Be", "isotope": "35Cl", "quadrupole_coupling_size_MHz": 16.1, "highest_NQR_line_MHz": 8.08}, "Cl2": {"Vzz_1e21_V_per_m2": 8.82, "asymmetry": 0.22, "Vzz_axis": "towards a neighbouring Be", "isotope": "35Cl", "quadrupole_coupling_size_MHz": 17.4, "highest_NQR_line_MHz": 8.78}, "Cl3": {"Vzz_1e21_V_per_m2": 6.94, "asymmetry": 0.13, "Vzz_axis": "towards a neighbouring Be", "isotope": "35Cl", "quadrupole_coupling_size_MHz": 13.7, "highest_NQR_line_MHz": 6.88}}}, "structure": {"cell": {"a": 6.199, "b": 6.727, "c": 8.69, "beta": 109.93}, "sites": [["Rb", "2e", 0.2134, 0.25, 0.4246], ["Na", "2e", 0.2839, 0.25, 0.9559], ["Be", "2e", 0.6998, 0.25, 0.8144], ["Cl", "2e", 0.8829, 0.25, 0.6594], ["Cl", "2e", 0.9048, 0.25, 0.0492], ["Cl", "4f", 0.5092, 0.508, 0.2285]], "relaxed_in": "r²SCAN+rVV10", "starting_structure": "a calculated one from the Alexandria database"}, "ground_state": {"method": "r²SCAN+rVV10", "program": "dft", "energy_above_hull_meV_per_atom": 5, "magnetic_order": "none"}, "notes_on_the_results": {"notes": ["By Löwdin's projections, Cl1's p orbital along the axis of Vzz holds 1.73 electrons, and the two across it 1.91 each on average; Cl2's p orbital along the axis of Vzz holds 1.73 electrons, and the two across it 1.91 each on average; Cl3's p orbital along the axis of Vzz holds 1.73 electrons, and the two across it 1.91 each on average. These counts move charge from anions to cations, so they compare only between sites with like neighbours, and to about 0.03 electron. In our tests an imbalance of under 0.2 electron followed the gradient poorly.", "Where the asymmetry is near 1, Vzz's sign and axis say little."]}, "run_times": {"this_property": ["r²SCAN+rVV10 single point with electric field gradients (14 atoms, 120 k-points): 9 s on 16 vCPUs (Intel Xeon).", "r²SCAN+rVV10 single point (14 atoms, 120 k-points): 7 s on 16 vCPUs (AMD EPYC).", "Together these used 4.3 vCPU-minutes."]}}